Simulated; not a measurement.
{"formula": "W5SiB2", "space_group": "I4/mcm", "property": "relaxed structure and formation energy", "method": {"name": "r²SCAN", "program": "our DFT code", "known_error": "On alloys and other crystals with few anions or none in our tests, it missed measured formation enthalpies by 0.05 eV per atom and volumes by 1.5% on average. Its competing phases and elements may have used any of our builds. Put on one zero, their energies agreed within 0.13 meV per atom in nine of ten, but about one magnetic run in fifty ended in another state."}, "notes": ["A learned potential took the relaxation's first steps, and DFT finished it. No distortion of lower symmetry was looked for, except any that an order of spins or orbitals brings, so the crystal may be unstable against one.", "The values with spin–orbit coupling rest on a further run, with no atom moved. All the others leave it out. In our tests on six compounds, our DFT code and VASP differed by 0.01 eV per atom on average in the coupling's effect on the formation energy.", "The hull is built from a list of measured and predicted phases of these elements, in the same method. Most of those were relaxed by a learned potential and then loosely by DFT, which in a few left the potential's cell as it was.", "In our tests the cohesive energies of 22 transition metals missed by 0.4 eV per atom on average, and a compound carries its elements' errors in proportion.", "The states at the Fermi level are averaged over about 0.1 eV.", "A label such as W1 counts that element's sites, in the structure's order.", "The formation energy is relative to bcc W, diamond Si and α-rhombohedral B.", "Our list of phases has no other structure of this formula, so none was compared."], "values": {"formation_energy_eV_per_atom": -0.272, "energy_above_hull_meV_per_atom": 0, "cohesive_energy_eV_per_atom": 7.38, "band_gap_eV": 0.0, "states_at_fermi_level_per_eV_per_atom": 0.48, "unenhanced_sommerfeld_coefficient_mJ_per_K2_per_mol_of_atoms": 1.12, "density_g_per_cm3": 15.96, "volume_Å3_per_atom": 12.6, "magnetic_order": "none", "formation_energy_with_spin_orbit_eV_per_atom": -0.254, "band_gap_with_spin_orbit_eV": 0.0, "states_at_fermi_level_with_spin_orbit_per_eV_per_atom": 0.48, "dimensions_of_bonding": 3, "is_polar": false, "nearest_neighbours_Å": {"B–B": 2.15, "W–B": 2.34, "W–Si": 2.57}, "neighbours": {"W1": "4 B at 2.39 Å, 8 W at 2.75 Å and 2 Si at 2.75 Å", "W2": "3 B (2 at 2.34 and 1 at 2.39 Å), 2 Si at 2.57 Å and 11 W at 2.75 to 3.21 Å", "Si": "10 W (8 at 2.57 and 2 at 2.75 Å)", "B": "1 B at 2.15 Å and 8 W (4 at 2.34 and 4 at 2.39 Å)"}, "lowest_mixture_of_other_formulas": [{"formula": "W2B", "space_group": "I4/mcm", "share_of_atoms": 0.75, "formation_energy_eV_per_atom": -0.266, "structure_is_from": "the Materials Project"}, {"formula": "W3Si4", "space_group": "I4/mmm", "share_of_atoms": 0.175, "formation_energy_eV_per_atom": -0.27, "structure_is_from": "Alexandria"}, {"formula": "W2Si", "space_group": "Fddd", "share_of_atoms": 0.075, "formation_energy_eV_per_atom": -0.158, "structure_is_from": "OQMD"}], "energy_above_that_mixture_meV_per_atom": -13}, "measured": ["Measured: band gap 0 eV (Mo5SiB2 type (T2), a metal, no gap)."], "structure": {"cell": {"a": 6.052, "c": 11.012}, "sites": [["W", "4c", 0, 0, 0], ["W", "16l", 0.1617, 0.6617, 0.1405], ["Si", "4a", 0, 0, 0.25], ["B", "8h", 0.3741, 0.8741, 0]], "relaxed_in": "r²SCAN", "before_relaxation": {"source": "a calculated one from the Alexandria database", "space_group": "I4/mcm", "cell": {"a": 6.116, "c": 11.008}, "sites": [["W", "4c", 0, 0, 0], ["W", "16l", 0.1592, 0.6592, 0.1412], ["Si", "4a", 0, 0, 0.25], ["B", "8h", 0.3698, 0.8698, 0]]}}, "notes_on_the_results": {"notes": ["The relaxed crystal is itself among the listed phases, one built by analogy.", "No lower state came from starting with parallel spins."]}, "run_times": {"relaxation_and_ground_state": ["The learned potential PET-MAD, first guess at the structure, which DFT may not use (16 atoms): 15 s on 4 vCPUs (AMD EPYC).", "Our DFT code, r²SCAN single point, 5 runs (16 atoms): from 11 s (200 k-points, light settings) to 20 s (200 k-points, spin-polarised, light settings) on 4 vCPUs (AMD EPYC), summing to 81 s.", "Our DFT code, r²SCAN relaxation (16 atoms, 200 k-points, 6 steps): 13 s on 16 vCPUs (AMD EPYC).", "Our DFT code, r²SCAN single point with band energies (16 atoms, 245 k-points, bands at 105 k-points): 10 s on 16 vCPUs (AMD EPYC).", "Our DFT code, r²SCAN single point with density of states (16 atoms, 5×5×5 k-mesh, 10×10×10 k-mesh for the density of states): 13 s on 16 vCPUs (AMD EPYC).", "Our DFT code, r²SCAN+SOC single point with density of states (16 atoms, 5×5×5 k-mesh, 10×10×10 k-mesh for the density of states): 25 s on 16 vCPUs (AMD EPYC).", "Together these used 23 vCPU-minutes."]}}